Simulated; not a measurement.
{"material": "amorphous Si₆₄H₂₇N₉ at 2.388 g/cm³", "nominal_atomic_percent": {"H": 27.0, "N": 9.0, "Si": 64.0}, "how_its_cells_were_made": "Learned potentials (NEPs) cooled 6 melts of about 122 atoms (starting temperature 2600 to 2900 K) at 5.7 to 26 K/ps, at the stated density. Of several coolings of each, the amorphous one of lowest energy was annealed by the learned potential PET-MAD. The amorphous ones were 6 from NEP89. VASP, in r²SCAN+rVV10 without spin, then relaxed each glass's atoms at 0 K. Springs hindered gas molecules from forming while it was hot. The density is an input. So fast a quench leaves far more dangling bonds than a real film has, and the composition may really crystallise or unmix.", "cell": "Number 4 of 6. One cell's values scatter about the glass's.", "atoms_in_the_cell": {"H": 33, "N": 11, "Si": 78}, "structure": {"method": "A learned potential's quench, last relaxed in r²SCAN+rVV10 by our DFT code.", "cubic_cell_side_angstrom": 11.825, "positions_angstrom": {"H": [[0.91, 10.26, 6.76], [0.07, 8.31, 6.92], [1.98, 4.7, 4.81], [9.84, 10.25, 8.21], [6.47, 7.66, 8.12], [7.96, 4.76, 1.59], [4.08, 5.16, 9.48], [6.49, 7.73, 4.38], [7.05, 6.76, 0.02], [9.16, 8.38, 6.95], [1.02, 3.24, 4.01], [6.83, 9.33, 5.58], [8.58, 7.72, 3.05], [5.43, 5.02, 0.03], [3.74, 3.34, 11.51], [7.79, 8.51, 0.63], [7.83, 10.94, 1.8], [6.24, 9.68, 0.53], [6.66, 6.45, 2.39], [9.05, 4.34, 4.23], [5.45, 11.45, 8.86], [8.51, 9.34, 4.51], [8.65, 1.29, 3.04], [9.39, 2.09, 9.03], [5.04, 3.96, 1.99], [7.31, 2.92, 2.6], [6.82, 3.31, 4.87], [2.92, 8.64, 1.9], [10.5, 7.85, 2.46], [11.23, 10.88, 5.54], [7.89, 6.89, 5.53], [10.8, 3.74, 8.11], [2.23, 8.56, 5.9]], "N": [[9.46, 5.11, 3.7], [0.41, 5.64, 3.34], [10.77, 2.01, 4.64], [8.97, 3.3, 6.29], [2.4, 3.74, 2.08], [10.8, 1.53, 1.78], [9.48, 5.87, 7.36], [10.52, 7.26, 5.1], [10.49, 10.18, 5.62], [9.95, 0.68, 7.03], [11.27, 4.61, 5.67]], "Si": [[1.5, 6.94, 2.86], [3.67, 11.12, 6.59], [9.18, 7.11, 6.2], [4.0, 7.46, 11.32], [5.77, 0.11, 6.69], [11.38, 0.8, 8.08], [9.43, 10.86, 6.94], [9.13, 8.32, 9.57], [3.89, 9.71, 10.62], [7.87, 0.23, 0.79], [5.8, 5.38, 6.85], [1.56, 4.32, 9.77], [2.49, 2.0, 1.62], [9.47, 10.43, 4.07], [10.94, 3.21, 1.37], [5.9, 6.22, 11.09], [2.25, 10.62, 0.31], [11.06, 0.79, 3.38], [10.1, 0.58, 0.5], [7.11, 7.72, 3.03], [1.33, 5.62, 7.83], [9.44, 1.73, 5.73], [4.76, 1.29, 1.36], [8.06, 11.24, 10.46], [6.5, 1.98, 7.81], [11.48, 8.91, 9.38], [3.71, 6.02, 8.3], [7.24, 3.55, 6.28], [1.54, 0.96, 11.5], [3.91, 4.1, 2.94], [6.61, 5.51, 9.02], [4.36, 6.74, 5.53], [3.65, 8.34, 8.56], [8.1, 0.56, 4.22], [9.6, 4.78, 10.73], [2.07, 6.28, 10.89], [10.2, 6.42, 0.52], [1.07, 9.03, 3.75], [1.47, 7.55, 9.0], [4.77, 11.19, 2.8], [5.95, 10.49, 9.91], [2.83, 10.91, 8.76], [9.13, 8.43, 0.03], [3.74, 6.37, 3.33], [2.65, 5.22, 6.03], [10.89, 5.72, 4.41], [4.21, 3.64, 6.78], [7.07, 8.93, 8.65], [6.12, 3.31, 9.67], [0.83, 4.14, 2.61], [0.13, 3.09, 5.26], [7.23, 10.2, 6.71], [5.92, 9.39, 1.95], [11.48, 3.49, 10.88], [8.87, 6.07, 8.98], [1.2, 2.04, 6.96], [10.14, 4.37, 6.94], [9.37, 4.88, 1.99], [7.87, 3.2, 11.24], [0.65, 7.05, 0.65], [4.6, 2.19, 11.03], [2.5, 10.57, 2.68], [2.54, 0.96, 5.38], [10.54, 10.15, 0.61], [11.5, 8.62, 5.54], [10.86, 9.3, 2.65], [4.25, 2.5, 4.73], [3.64, 8.82, 6.3], [0.63, 10.62, 8.2], [3.07, 1.09, 9.79], [5.77, 0.73, 4.44], [11.26, 1.27, 10.42], [2.75, 2.86, 8.44], [1.54, 0.7, 3.32], [8.09, 1.55, 9.52], [6.88, 2.26, 1.34], [4.22, 7.87, 1.72], [0.54, 9.19, 11.52]]}}, "density": {"method": "It's an input.", "g_per_cm3": 2.39}, "pressure": {"method": "The static pressure at that density, in r²SCAN+rVV10 by our DFT code.", "known_error": "It was within 1.5 GPa of VASP's in 19 films. It depends on the quench, and isn't a prediction of a deposited film's stress.", "gpa": 6.4}, "thermal_conductivity": {"method": "Calculated by the harmonic theory of Allen and Feldman, in r²SCAN+rVV10 without spin, by our plane-wave PAW DFT code. That relaxed the cell's atoms again at its volume, to 0.003 eV/Å, and found its force constants by perturbation theory, at 500 eV and the k-point (¼, ¼, ¼). They were interpolated to 4×4×4 wavevectors. The long-ranged forces of the Born charges are left out in this cell, where the filled and empty levels at that k-point, which may be a defect's, lie within 0.5 eV, and the levels there are smeared by 0.05 eV. A mode's diffusivity sums its couplings to the others by the heat flux, and we gave that sum's delta function a Gaussian's standard deviation of 1.2 meV, which is four spacings of the lower half of the modes. The modes have Bose–Einstein statistics, and the structure is frozen at every temperature. Anharmonicity, the long free paths of sound waves, any electrons' heat and a film's interfaces are left out.", "known_error": "It failed its check, and can read far too low. For 17 films of silicon nitride, silicon and carbon at room temperature, it gave a median 0.7 of the measured value, and 0.4 to 1.0 for eight in ten. It told them apart no better than one constant does. Hydrogenated silicon came out at a third of the measured value, and a bulk diamond-like carbon at under a tenth. Three carbon films read 0.8 to 1.5 at room temperature, and 0.4 to 0.9 at 100 K.", "cautions": ["Some of these results are doubtful; see the notes after them."], "at_300_k_w_per_m_k": 0.612, "along_x_y_and_z_at_300_k_w_per_m_k": [0.571, 0.665, 0.6], "by_temperature_w_per_m_k": {"100 K": 0.356, "150 K": 0.468, "200 K": 0.538, "250 K": 0.583, "300 K": 0.612, "400 K": 0.646, "500 K": 0.664, "600 K": 0.675}, "notes_on_the_results": {"cautions": ["In this cell, halving or doubling the Gaussian changes the value at 100 K by 11%."]}}, "run_times": ["r²SCAN+rVV10 relaxation, perturbation theory and Allen–Feldman sums in our DFT code (122 atoms): 1,523 s on 16 vCPUs (AMD EPYC)."]}